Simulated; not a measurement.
{"formula": "SbPS4", "space_group": "C222_1", "property": "relaxed structure and formation energy", "method": {"name": "r²SCAN+rVV10", "program": "dft"}, "notes": ["A learned potential took the relaxation's first steps, and DFT finished it. No distortion of lower symmetry was looked for, except any that an order of spins or orbitals brings, so the crystal may be unstable against one.", "The values with spin–orbit coupling rest on a further run, with no atom moved. All the others leave it out.", "The hull is built from a list of measured and predicted phases of these elements, in the same method. Most of those were relaxed by a learned potential and then loosely by DFT, which in a few left the potential's cell as it was.", "A label such as S1 counts that element's sites, in the structure's order.", "The gap in r²SCAN+rVV10 is typically 20 to 30% too narrow, by our tests."], "values": {"formation_energy_eV_per_atom": -0.235, "energy_above_hull_meV_per_atom": 83, "cohesive_energy_eV_per_atom": 3.34, "band_gap_eV": 2.05, "gap_is_direct": false, "least_direct_gap_eV": 2.19, "density_g_per_cm3": 3.04, "volume_Å3_per_atom": 25.58, "magnetic_order": "none", "formation_energy_with_spin_orbit_eV_per_atom": -0.231, "band_gap_with_spin_orbit_eV": 1.97, "least_direct_gap_with_spin_orbit_eV": 2.09, "dimensions_of_bonding": 3, "is_polar": false, "nearest_neighbours_Å": {"P–S": 2.01, "Sb–S": 2.54}, "neighbours": {"Sb": "4 S (2 at 2.54 and 2 at 2.72 Å) [SbS₄, all to one side, with angles of 76, 86, 87 and 171°]", "P": "4 S (2 at 2.01 and 2 at 2.08 Å)", "S1": "1 P at 2.08 Å and 1 Sb at 2.54 Å (P–S–Sb 117°)", "S2": "1 P at 2.01 Å and 1 Sb at 2.72 Å (P–S–Sb 98°)"}, "lowest_mixture_of_other_formulas": [{"formula": "P4S10", "space_group": "P-1", "share_of_atoms": 0.583, "formation_energy_eV_per_atom": -0.209, "structure_is_from": "the Materials Project"}, {"formula": "Sb2S3", "space_group": "Pnma", "share_of_atoms": 0.417, "formation_energy_eV_per_atom": -0.319, "structure_is_from": "the Materials Project"}], "energy_above_that_mixture_meV_per_atom": 20}, "measured": ["Measured on SbPS4 (P-1): volume 25.58 Å³/atom (293 K, diffraction)."], "structure": {"cell": {"a": 6.787, "b": 9.178, "c": 9.858}, "sites": [["Sb", "4a", 0.2267, 0, 0], ["P", "4b", 0, 0.2325, 0.25], ["S", "8c", 0.0209, 0.3454, 0.068], ["S", "8c", 0.2565, 0.1222, 0.251]], "relaxed_in": "r²SCAN+rVV10", "before_relaxation": {"source": "a calculated one from the Alexandria database", "space_group": "C222_1", "cell": {"a": 7.052, "b": 9.32, "c": 10.025}, "sites": [["Sb", "4a", 0.2344, 0, 0], ["P", "4b", 0, 0.2352, 0.25], ["S", "8c", 0.0206, 0.3505, 0.0713], ["S", "8c", 0.249, 0.1272, 0.2491]]}}, "notes_on_the_results": {"notes": ["Through its 4 S, Sb shares corners with 4 P. Through its 4 S, P shares corners with 4 Sb.", "The formation energy is relative to rhombohedral Sb, black P (measured enthalpies usually start from red P or else from white P, which lies higher) and orthorhombic S₈.", "The crystal lies 83 meV per atom above another structure of this formula, a measured one (COD 4101248) in space group P-1, whose strongest bonds, judged by their lengths, form chains. That structure has a formation energy of −0.318 eV per atom and 25.7 Å³ per atom, and is listed with 72 atoms in its primitive cell. On its own mesh of k-points, that structure's gap is 2.2 eV in r²SCAN+rVV10.", "No moments survive from a start with parallel spins.", "The band gap is indirect, from the zone-boundary point k = (0, 1, 0) to a point near k = (0, 1, 0.38). At their nearest, the two edges' k-points lie 0.24 Å⁻¹ apart. The least direct gap lies at a point near k = (0, 1, 0.22). Here k is in the reciprocal axes of the conventional cell."], "on_the_method": {"known_error": "On compounds with a large volume per atom in our tests, it missed measured formation enthalpies by 0.06 eV per atom and volumes by 1.7% on average. Its competing phases and elements may have used any of our builds. Put on one zero, their energies agreed within 0.13 meV per atom in nine of ten, but about one magnetic run in fifty ended in another state."}}, "run_times": {"relaxation_and_ground_state": ["The learned potential PET-MAD, first guess at the structure, which DFT may not use (12 atoms): 17 s on 4 vCPUs (Intel Xeon).", "r²SCAN+rVV10 single point, 3 runs (12 atoms): from 12 s (18 k-points) to 35 s (32 k-points, spin-polarised) on 4 vCPUs (Intel Xeon), summing to 66 s.", "r²SCAN+rVV10 relaxation (12 atoms, 32 k-points, 8 steps): 29 s on 4 vCPUs (Intel Xeon).", "r²SCAN+rVV10 single point with band energies (12 atoms, 32 k-points, bands at 57 k-points): 12 s on 16 vCPUs (Intel Xeon).", "r²SCAN+rVV10 single point with band energies, 2 runs (12 atoms, 32 k-points): 24 s (bands at 14 k-points) and 41 s (bands at 32 k-points) on 4 vCPUs (Intel Xeon).", "r²SCAN+rVV10+SOC single point with band energies (12 atoms, 18 k-points, bands at 14 k-points): 21 s on 16 vCPUs (Intel Xeon).", "Together these used 21 vCPU-minutes."]}}